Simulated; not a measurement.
{"conductor": "RuAl (CsCl type)", "boundary": "Σ21 (541)[-111] symmetric tilt boundary", "disorientation_deg": 21.8, "series": ["The resistance of grain boundaries in RuAl (CsCl type): symmetric tilt about [-111]", "The resistance of the Σ21 (541)[-111] symmetric tilt boundary in cubic conductors"], "method": "Landauer transmission at zero bias between two semi-infinite perfect crystals, from plane-wave PAW DFT in our DFT code, in r²SCAN, PBEsol and LAK (the meta-GGA of Lebeda, Aschebrock and Kümmel), all on one structure. The junction's potential comes from a slab of 212 atoms, with about 15 Å or more of each crystal, k-points that span 38 Å or more, a Gaussian smearing of 0.1 eV and no search for lower electronic states. The program then solved that slab again with Fermi–Dirac occupations at 300 K, on k-points that it chose for an error of 1% in the resistance (200 inequivalent ones in r²SCAN, where the table of runs counts the first run's). Each crystal's potential comes from a bulk run of its own. The plane waves fade out smoothly around 450 eV in r²SCAN, 360 eV in PBEsol and 570 eV in LAK. The conductance per area, G, is averaged over the electrons' energies at 300 K, with the atoms at rest, and is summed over 305 inequivalent k-points in r²SCAN, which the program refined. With G₁ and G₂ the perfect crystals' ballistic conductances, the specific resistance is 1/G − (1/G₁ + 1/G₂)/2, a formula that takes the arriving electrons' directions to be randomised. 1 fΩ m² is 10⁻¹⁵ Ω m².", "structure_found_by": "The clean boundary is flat, ordered and at 0 K. 330 trials on interatomic potentials, ranked by the learned potential PET-MAD, proposed its forms, at the crystal's own composition. r²SCAN relaxed the best in a periodic bicrystal, whose boundaries are about 12 Å apart, and this is the lowest that ended soundly, or the simplest that ties with it. It was then set between two perfect crystals at r²SCAN's lattice, which were held at the offset of that bicrystal's grains, and r²SCAN relaxed the 19 Å between them again, in a slab with about 7 Å or more of each.", "tests": "On 15 ordered grain boundaries in 11 conductors, 25 Å of each crystal in the slab changed the resistance by at most 0.5%. Relaxing a region about 10 Å thicker around each of those boundaries changed its resistance by at most 2%. As a second code, SIESTA with TBtrans repeated 200 of our smaller ordered boundaries in PBEsol, on the same structures and by the same formula. Of those, 95 had a guest, and 183 were drawn at random. It gave no result on 2 more. Our DFT code's whole resistance differed from SIESTA's by a median 1.3%, and by at most 20%.", "lab_check": "We found no usable measurement of the resistance of a boundary or fault in such a compound. On elemental metals' clean boundaries this method missed its lab check, as in earlier studies, since real polycrystals resisted up to several times as much.", "results": {"r²SCAN": {"specific_resistance_fOhm_m2": 0.722, "conductance_per_fOhm_m2": 0.687, "perfect_crystal's_ballistic_conductance_per_fOhm_m2": 1.36, "percent_of_channels_reflected": 49.6, "program's_estimate_of_the_k_sum's_error_in_the_conductance_percent": 0.8}, "PBEsol": {"specific_resistance_fOhm_m2": 0.684, "conductance_per_fOhm_m2": 0.7064, "perfect_crystal's_ballistic_conductance_per_fOhm_m2": 1.37, "percent_of_channels_reflected": 48.3, "program's_estimate_of_the_k_sum's_error_in_the_conductance_percent": 0.7}, "LAK": {"specific_resistance_fOhm_m2": 0.773, "conductance_per_fOhm_m2": 0.6631, "perfect_crystal's_ballistic_conductance_per_fOhm_m2": 1.36, "percent_of_channels_reflected": 51.2, "program's_estimate_of_the_k_sum's_error_in_the_conductance_percent": 0.7}}, "range_across_methods_as_percent_of_their_mean": 12.2, "resistivity_that_one_such_boundary_across_a_line_every_10_nm_would_add_uOhm_cm": {"r²SCAN": 7.22, "PBEsol": 6.84, "LAK": 7.73}, "copper_calculated_likewise": {"boundary": "Σ5 (210)[001] symmetric tilt boundary", "specific_resistance_fOhm_m2": {"r²SCAN": 0.142, "PBEsol": 0.14, "LAK": 0.146}, "this_boundary's_over_that": {"r²SCAN": 5.1, "PBEsol": 4.9, "LAK": 5.3}}, "the_boundary": {"about": "In r²SCAN, for the clean boundary in the periodic bicrystal. A bond joins unlike atoms within 3.23 Å. An atom is disturbed if its neighbours lie, as a root mean square, over a tenth of the shortest bond from their places in either grain.", "lattice_constants_A": [2.983, 2.983, 2.983], "energy_J_m2": 1.627, "excess_volume_A3_per_A2": 0.28, "repeat's_area_A2": 57.7, "the_boundary's_plane_is": "no mirror or glide plane", "disturbed_atoms_per_nm2": 31.2, "net_bonds_missing_per_nm2": 10.4, "shortest_distances_A": {"bicrystal": {"Al–Al": 2.53, "Al–Ru": 2.38, "Ru–Ru": 2.35}, "bulk": {"Al–Al": 2.98, "Al–Ru": 2.58, "Ru–Ru": 2.98}}}, "its_electrons": {"method": "r²SCAN", "percent_reflected_at_0.15_eV_below_the_Fermi_level_at_it_and_0.15_eV_above": [49, 49, 52]}, "structure": {"repeat_in_the_plane_A": [[5.1668, 0.0, 0.0], [0.0, 11.1615, 0.0]], "lower_crystal": {"fills_the_heights_below_A": 2.826, "vectors_A": [[-5.1668, 0.0, 0.0], [0.0, -11.1615, 0.0], [1.7223, 2.3917, 0.4603]], "atoms_A": [["Ru", 4.135, 4.751, 3.976], ["Al", 4.996, 5.549, 6.278]]}, "atoms_between_A": [["Al", 3.282, 11.132, 3.067], ["Ru", 0.696, 11.136, 3.061], ["Al", 4.996, 2.358, 3.519], ["Ru", 2.413, 2.358, 3.518], ["Al", 1.552, 4.746, 3.988], ["Ru", 4.138, 4.741, 3.975], ["Al", 3.251, 7.13, 4.418], ["Ru", 0.677, 7.137, 4.428], ["Al", 5.0, 9.55, 4.893], ["Ru", 2.414, 9.55, 4.903], ["Al", 1.573, 0.783, 5.384], ["Ru", 4.147, 0.782, 5.385], ["Al", 3.262, 3.15, 5.824], ["Ru", 0.678, 3.14, 5.833], ["Al", 4.983, 5.533, 6.271], ["Ru", 2.405, 5.532, 6.286], ["Ru", 4.092, 7.944, 6.677], ["Al", 1.519, 7.944, 6.703], ["Ru", 0.7, 10.37, 7.194], ["Al", 3.294, 10.374, 7.234], ["Ru", 2.459, 1.573, 7.733], ["Al", 5.039, 1.554, 7.762], ["Al", 1.523, 3.898, 8.133], ["Ru", 4.126, 3.908, 8.129], ["Ru", 0.704, 6.334, 8.529], ["Al", 3.298, 6.365, 8.549], ["Al", 4.951, 8.732, 8.836], ["Ru", 2.362, 8.781, 9.005], ["Al", 1.593, 0.017, 9.526], ["Ru", 4.203, 11.13, 9.678], ["Al", 3.342, 2.292, 10.182], ["Ru", 0.763, 2.291, 10.193], ["Al", 5.024, 4.725, 10.303], ["Ru", 2.463, 4.699, 10.339], ["Al", 1.68, 7.154, 10.723], ["Ru", 4.263, 7.314, 10.826], ["Al", 2.905, 9.614, 11.235], ["Ru", 0.34, 9.462, 11.257], ["Al", 3.391, 5.635, 12.372], ["Ru", 4.389, 3.286, 12.415], ["Ru", 0.799, 5.635, 12.427], ["Al", 1.833, 3.212, 12.435], ["Ru", 2.744, 0.741, 12.507], ["Al", 0.15, 0.882, 12.61], ["Ru", 1.127, 9.638, 13.466], ["Al", 3.698, 9.61, 13.643], ["Ru", 4.584, 7.254, 13.91], ["Al", 1.99, 7.272, 14.04], ["Ru", 2.654, 4.783, 14.471], ["Al", 0.056, 4.724, 14.558], ["Al", 3.566, 2.374, 14.687], ["Ru", 0.991, 2.372, 14.708], ["Ru", 4.562, 0.076, 15.212], ["Al", 1.984, 0.089, 15.237], ["Al", 0.183, 8.813, 15.808], ["Ru", 2.765, 8.832, 15.815], ["Al", 3.624, 6.424, 16.231], ["Ru", 1.024, 6.416, 16.267], ["Al", 1.812, 3.977, 16.702], ["Ru", 4.402, 3.975, 16.721], ["Ru", 2.772, 1.636, 17.091], ["Al", 0.193, 1.627, 17.114], ["Al", 3.648, 10.436, 17.582], ["Ru", 1.05, 10.419, 17.58], ["Ru", 4.467, 8.015, 18.083], ["Al", 1.883, 8.008, 18.094], ["Al", 0.155, 5.608, 18.533], ["Ru", 2.743, 5.604, 18.523], ["Al", 3.586, 3.206, 19.01], ["Ru", 1.009, 3.211, 18.994], ["Al", 1.9, 0.835, 19.425], ["Ru", 4.48, 0.833, 19.441], ["Al", 0.183, 9.609, 19.897], ["Ru", 2.764, 9.609, 19.902], ["Al", 3.607, 7.207, 20.368], ["Ru", 1.028, 7.204, 20.378], ["Al", 1.892, 4.813, 20.825], ["Ru", 4.476, 4.813, 20.833], ["Al", 0.165, 2.419, 21.295], ["Ru", 2.748, 2.42, 21.295]], "upper_crystal": {"fills_the_heights_above_A": 21.52, "vectors_A": [[5.1668, 0.0, 0.0], [0.0, 11.1615, 0.0], [-1.7223, -2.3917, 0.4603]], "atoms_A": [["Ru", 1.032, 6.41, 16.227], ["Al", 0.171, 5.613, 18.528]]}}, "run_times": ["r²SCAN relaxation between two leads, in our DFT code (140 atoms): 18 s on one H200.", "r²SCAN transmission in our DFT code (212 atoms): 838 s on one H200.", "PBEsol transmission in our DFT code (212 atoms): 411 s on one H200.", "LAK transmission in our DFT code (212 atoms): 2,259 s on one H200."]}